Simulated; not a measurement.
{"formula": "RbCu2TaTe4", "space_group": "Ama2", "property": "band gap", "method": {"name": "HSE06, without phonons or spin–orbit coupling, but for the values that name the coupling", "program": "dft", "known_error": "In our tests on nine compounds of Cu with an early transition metal, HSE06 was usually too wide, by 0.3 eV on average, and in two such oxides of Ag it was within 0.25."}, "notes": ["The change that spin–orbit coupling makes to the gap is from HSE06 made self-consistent with it.", "Coordinates of k are in the reciprocal axes of the conventional cell."], "values": {"band_gap_eV": 1.78, "gap_type": "indirect, but nearly direct", "valence_top_at": "zone-boundary point k = (0, 0.5, 0.5)", "conduction_bottom_at": "zone-boundary point k = (0, 1, 0)", "least_direct_gap_eV": 1.79, "least_direct_gap_at": "zone-boundary point k = (0, 1, 0)", "band_gap_with_spin_orbit_eV": 1.71, "gap_type_with_spin_orbit": "indirect", "least_direct_gap_with_spin_orbit_eV": 1.76}, "structure": {"cell": {"a": 8.153, "b": 20.351, "c": 5.95}, "sites": [["Rb", "4b", 0.25, 0.186, 0], ["Cu", "4a", 0, 0, 0.2538], ["Cu", "4b", 0.25, 0.396, 0.2438], ["Ta", "4b", 0.25, 0.3957, 0.7435], ["Te", "4b", 0.25, 0.2907, 0.491], ["Te", "4b", 0.25, 0.5018, 0.4845], ["Te", "8c", 0.0123, 0.1052, 0.4985]], "relaxed_in": "r²SCAN+rVV10", "starting_structure": "a calculated one from the Materials Project"}, "ground_state": {"method": "r²SCAN+rVV10", "program": "dft", "energy_above_hull_meV_per_atom": 0, "band_gap_eV": 1.35, "band_gap_with_spin_orbit_eV": 1.29, "magnetic_order": "none"}, "run_times": {"this_property": ["HSE06 single point with band energies (16 atoms, 36 k-points, bands at 6 k-points): 48 s on 32 vCPUs (AMD EPYC).", "HSE06 single point with band energies (16 atoms, 10 k-points, bands at 3 k-points): 48 s on 16 vCPUs (Intel Xeon).", "HSE06+SOC single point with band energies (16 atoms, 10 k-points, bands at 3 k-points): 3.1 min on 32 vCPUs (AMD EPYC).", "Together these used 2.3 vCPU-hours."]}}